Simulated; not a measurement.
{"fragment": "MoO2Br2", "formula": "MoO2Br2", "face": "tetragonal MoSi₂(110)", "about": "Part of a network of reactions for the thermal atomic layer deposition of MoSi2 on itself. The slab was cut from the crystal at rev-vdW-DF2's lattice (a = 3.215, c = 7.867 Å), and is 6.8 Å thick, with its lowest 50% of atoms held and Mo and Si outermost. In rev-vdW-DF2 its surface energy is 8% above that of the lowest face that was tried, (112), at chemical potentials midway between those of the film's equilibria with its two neighbouring solids. In rev-vdW-DF2's tests of this slab with Cl, CO and an adatom, a finer k-mesh than the energies' moved an energy of adsorption by up to 0.005 eV (0.2%), a wider cell (where the site was the same) by 0.007 eV (0.3%), and more held layers by 0.04 eV (2.1%), where the percentages are of those energies' mean size. The film is taken to be this form of the crystal, though it may grow in another, or be amorphous.", "method": "Plane-wave PAW DFT. rev-vdW-DF2 made the structures and vibrations, from starts that learned potentials proposed, and r²SCAN+rVV10, optB88-vdW and RPBE are single points on those structures. optB88-vdW is close kin to rev-vdW-DF2, so their agreement shows little, and RPBE has no dispersion, so it binds large fragments too weakly. A star marks what is adsorbed. Each fragment is alone in its cell on a clean face, where a film that grows is crowded and rough. Energies are electronic, with no zero-point energy unless they say so. The slab is Mo28Si56, with its lowest 42 atoms held, in a cell of 1.25 nm² by 22.5 Å, with a dipole correction. Its k-mesh is 2×2 shifted for structures and 3×3 for energies, which are extrapolated from a Gaussian smearing of 0.2 eV. Each energy had a search for lower electronic states. rev-vdW-DF2's also tested for a magnet, and the other methods have spin only where it found one. Free molecules and solids were relaxed in rev-vdW-DF2 too, in cells and meshes of their own, and each method has one cutoff for them and the slab. Atoms count as bonded within 1.22 times the sum of their covalent radii plus 0.1 Å, and hollows of different stacking aren't told apart. Wavenumbers are with the slab held still, so by the reduced mass the stretch of a bond to one of its atoms is too low, by up to about half where that atom is much the lighter.", "search": "The learned potential PET-MAD relaxed 112 starts, which were made by bringing the free molecule down onto the face, and as that could put its centre on the slab, 72 more that were docked. It then tried 96 changes to the lowest. Another learned potential relaxed 144 more starts. DFT relaxed 5 of the proposed structures.", "known_errors": ["Against 9 binding energies of H, O and small molecules on Ru, Rh and Ir, derived from measurements, the mean absolute error was 0.33 eV (29% of the mean size) in rev-vdW-DF2, 0.49 (43%) in r²SCAN+rVV10, 0.33 (29%) in optB88-vdW and 0.29 (25%) in RPBE. In rev-vdW-DF2, all of them were too strong. RPBE's error is mostly that of NH₃ and two alkanes, which it binds too weakly or not at all. In rev-vdW-DF2, 7 differences between them of over 0.2 eV (0.61 on average) were 25% off, and 100% had the right sign. So rev-vdW-DF2 missed our pass mark (0.2 eV and 25%, with differences under 50% off and 85% right in sign). Trends between faces are barely tested. No measured case had a halogen, a precursor or a large ligand, or was on Mo or a compound.", "In all 26 whole reactions that were checked against tabulated enthalpies (of metal halides, carbonyls and RuO₄), all four methods put the way from the gaseous precursor to the film too far uphill, by a mean 1.6 to 1.9 eV a molecule (47% to 57% of the mean size). Their spread doesn't show this error, and how it's shared among the steps is unknown.", "A random 75 early fragments were searched again, about three times as hard and from another seed. In rev-vdW-DF2 that found a state over 0.1 eV lower (3% of a mean formation energy) in 6 of them, by at most 0.8 eV. The larger ones among them had had about 50 to 65 starts on PET-MAD, where later ones have 112."], "first_starts_that_became_something_else_on_PET-MAD": {"MoO2Br* + Br*": 30}, "adsorption_energy_eV": {"reaction": "MoO2Br2(g) → MoO2Br2*", "rev-vdW-DF2": -3.97, "r²SCAN+rVV10": -4.21, "optB88-vdW": -3.98, "RPBE": -2.15, "range": "2.06 eV, 58% of their mean size (0.24 eV without RPBE)", "signs": "agree"}, "formation_energy_eV": {"reaction": "Mo(solid) + 2 HBr(g) + 2 H2O(g) → MoO2Br2* + 3 H2(g)", "rev-vdW-DF2": -4.6, "r²SCAN+rVV10": -4.67, "optB88-vdW": -4.95, "RPBE": -3.02, "range": "1.93 eV, 45% of their mean size (0.35 eV without RPBE)", "signs": "agree"}, "desorption": {"about": "Whole, by detailed balance with an ideal gas, assuming that every collision sticks with no barrier, on 15 sites a nm². It may react sooner. The adsorbate's atoms vibrate harmonically on a rigid slab, with imaginary modes and those under 50 cm⁻¹ raised to that, which understates the entropy of what is loosely bound.", "°C": [200, 300, 400], "rev-vdW-DF2_zero_point_change_on_adsorbing_eV": 0.02, "free_energy_of_adsorption_at_10_Pa_eV": {"rev-vdW-DF2": [-2.49, -2.2, -1.91], "r²SCAN+rVV10": [-2.74, -2.44, -2.15], "optB88-vdW": [-2.51, -2.21, -1.92], "RPBE": [-0.68, -0.38, -0.09]}, "log10_rate_constant_per_s": {"rev-vdW-DF2": [-22.9, -15.7, -10.7], "r²SCAN+rVV10": [-25.5, -17.8, -12.5], "optB88-vdW": [-23.0, -15.8, -10.8], "RPBE": [-3.5, 0.3, 2.9], "range": [22.0, 18.1, 15.4], "range_without_RPBE": [2.6, 2.1, 1.8]}}, "in_rev-vdW-DF2": {"bonded": "Mo to 2 Mo and 2 Si; Br to 1 Mo (×2); O to 1 Si; O to 1 Mo", "bonds_to_the_slab_Å": {"Mo1–Si(s)": [2.42, 2.45], "Mo1–Mo(s)": [2.84, 3.21], "Br2–Mo(s)": [2.66], "Br3–Mo(s)": [2.82], "O4–Si(s)": [1.75], "O5–Mo(s)": [2.02]}, "own_bonds_Å": {"Mo1–Br2": 2.67, "Mo1–Br3": 2.77, "Mo1–O4": 1.91, "Mo1–O5": 1.83}, "bader_charge_e": -1.9, "bader_charges_e": {"Mo1": 1.26, "Br2": -0.5, "Br3": -0.5, "O4": -1.23, "O5": -0.93}, "work_function_eV": {"clean": 4.45, "with_it": 5.01}, "d_band_centre_of_the_bonded_atoms_when_clean_eV": -0.11, "largest_move_of_a_slab_atom_Å": 0.44, "wavenumbers_cm-1": "48 69 92 103 116 133 155 176 210 259 306 402 441 647 681", "poses_and_their_eV_above_it_on_the_structures_mesh": [["Mo to 2 Mo and 2 Si; Br to 1 Mo (×2); O to 1 Si; O to 1 Mo", 0.0], ["Mo to 2 Mo and 2 Si; Br to 1 Mo (×2); O to 1 Mo (×2)", 0.02], ["Mo to 2 Mo and 2 Si; Br to 1 Mo (×2); O to 1 Mo and 1 Si; O to 1 Mo", 0.14], ["Mo to 2 Mo and 2 Si; Br to 1 Mo (×2); O to 1 Mo", 0.16], ["Mo to 2 Mo and 2 Si; Br to 1 Mo (×2); O to 1 Mo and 1 Si", 0.3]], "structure_Å": "Mo1 0.00 0.00 2.02; Br2 -0.38 -2.57 2.64; Br3 2.64 -0.63 2.54; O4 -1.91 0.15 2.06; O5 0.39 1.79 2.05; Si(s) 1.11 -0.48 -0.11; Si(s) -1.73 -0.01 0.32; Mo(s) -0.62 -2.41 -0.01; Mo(s) 0.25 2.03 0.05; Mo(s) 3.64 -0.92 -0.08"}, "run_times": ["a search for a fragment's poses with the learned potential PET-MAD (89 atoms): 1,295 s on 16 vCPUs (AMD EPYC).", "relaxations with a learned potential, and not DFT (89 atoms): 48 s on one shared H100.", "rev-vdW-DF2 relaxation of a slab, 6 runs (84 to 89 atoms): 23 to 342 s each on 16 vCPUs (AMD EPYC, Intel Xeon).", "rev-vdW-DF2 single point on a slab, with a search for lower electronic states, 4 runs (84 to 89 atoms): 35 to 554 s each on 16 vCPUs (AMD EPYC, Intel Xeon).", "r²SCAN+rVV10 single point on a slab, with a search for lower electronic states, 2 runs (84 to 89 atoms): 213 to 251 s each on 16 vCPUs (Intel Xeon).", "optB88-vdW single point on a slab, with a search for lower electronic states, 2 runs (84 to 89 atoms): 63 to 101 s each on 16 vCPUs (Intel Xeon).", "RPBE single point on a slab, with a search for lower electronic states, 2 runs (84 to 89 atoms): 63 to 101 s each on 16 vCPUs (Intel Xeon).", "rev-vdW-DF2 force constants of an adsorbate by finite differences in the DFT code (89 atoms): 322 s on 16 vCPUs (AMD EPYC)."]}